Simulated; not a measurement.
{"reaction": "GaMe2(NHEt) → GaHMe2 + HN=CHMe", "what": "β-Hydride elimination from NHEt in (ethylamido)dimethylgallium, in the gas", "ligands": {"Me": "methyl", "NHEt": "ethylamido"}, "about": "Each species is calculated as one uncharged molecule in vacuum, in its lowest form found, whatever its form in a real solid, liquid or vapour. Molecules are chosen to fill series, and some have never been made.", "series": ["β-Hydride elimination from NHEt in MMe2(NHEt), in the gas", "β-Hydride elimination from X in GaMe2X, in the gas"], "method": {"program": "The DFT code, in Gaussian basis sets, with all electrons and scalar relativity (X2C).", "structures": "Shapes, conformers and spins were searched with the learned potential OrbMol-v2. The lowest few of each spin were then relaxed in PBE0-D3(BJ), which also gave the harmonic vibrations. That used x2c-TZVPPall on C and H, and the energies' basis on other atoms.", "energies": "Single points on those structures, each with a search for lower electronic states, in x2c-TZVPPall (quadruple zeta from K on) with added diffuse functions, and with no counterpoise correction. Open shells are unrestricted, and so is a singlet where that lowers it. Each species has the spin that is lowest in ωB97M-V, which is the main method. ωB97M(2) is a double hybrid.", "CCSD(T)": "On restricted Hartree–Fock orbitals, in x2c-TZVPPall, plus MP2's change on going to x2c-QZVPPall with added diffuse functions. Hf to Hg instead have cc-pwCVTZ-PP and cc-pwCVQZ-PP, with core potentials. The valence is correlated, with any shells just under it, and the rest is frozen. It isn't extrapolated to a complete basis.", "thermal_terms": "An ideal gas at 1 bar, of rigid rotors with PBE0-D3(BJ)'s unscaled harmonic vibrations. The entropy of modes under about 100 cm⁻¹ is damped by Grimme's formula. Only one conformer counts, so entropies and free energies of floppy molecules are rough. All the methods share these terms, and the spin–orbit shift.", "charges_and_bond_orders": "Intrinsic charges and spin populations come from the DFT code's own form of intrinsic atomic orbitals, and bond orders are Wiberg–Mayer indices in similar orbitals.", "spin_orbit_coupling": "Only degenerate radicals' first-order lowering is counted, from their PBE0 orbitals, or for a free atom from the DFT code's built-in PBE atom."}, "check_against_measurements": "This kind of step is unchecked, as the check had no such case. On 16 measured enthalpies of reductive elimination (of H2, CH4, SiH4 or a halogen, mostly from groups 13 and 14), ωB97M-V is off by a mean of 11 kJ/mol (3.7%), and passes the marks that were set beforehand.", "check_of_the_search": "Of 139 random reactions that were searched again, with 2.5 times the effort and other random starts, 0 of 263 species and 2 of 32 saddles came out over 4 kJ/mol lower. The largest fall in a barrier was 41 kJ/mol (13%). The reaction enthalpies moved by a mean of 0.1 kJ/mol (0.04%). That leaves out 1 whose repeat hadn't ended.", "products_less_reactants": {"enthalpy_at_298_K_kJ_per_mol": {"ωB97M-V": 135.6, "PBE0-D3(BJ)": 145.8, "r²SCAN-D4": 141.1, "ωB97M(2)": 141.1, "CCSD(T)": 141.6}, "agreement": "The 5 values agree on its sign. They span 10 kJ/mol, or 8% of ωB97M-V's.", "its_parts_kJ_per_mol": {"ωB97M-V electronic energy": 154.7, "spin–orbit shift": 0.0, "PBE0-D3(BJ) zero-point energy": -20.7, "heating to 298 K": 1.6}, "PBE0-D3(BJ)_entropy_at_298_K_J_per_mol_K": 160, "ωB97M-V_Gibbs_energy_at_1_bar_kJ_per_mol": {"298 K": 88, "500 K": 54, "700 K": 20}, "D3(BJ)_dispersion's_part_of_PBE0's_value_kJ_per_mol": 9.4}, "barrier": {"path": "One step, in the reactant's spin, in which a hydrogen moves from the ligand's β carbon to the centre, through a four-membered ring. No other mechanism was searched, and one may be faster.", "search": "It's the lowest found in 16 tries with the learned potential OrbMol-v2, refined in PBE0-D3(BJ). Only the potential's own saddle, which lies close by, was followed downhill to both sides.", "check_against_measurements": "This reaction counts as unchecked, as the check had too few cases like it. A check on 9 measured activation energies (of β-hydride elimination from alkyls of B, Al and Ga, and of the decay of SiH4, Si2H6 and GeH4) missed its marks, as only 5 gave a saddle in PBE0. With ωB97M-V added for such saddles, 9 of the same cases give one, and ωB97M-V is off by a mean of 10 kJ/mol (6.3%), and most on Si2H6, whose saddle lies under its products. Its changes between like molecules are 83% off, and too few are clear for a verdict.", "from_the_separate_reactants_to_the_saddle_without_tunnelling": {"enthalpy_at_298_K_kJ_per_mol": {"ωB97M-V": 148.2, "PBE0-D3(BJ)": 142.9, "r²SCAN-D4": 130.2, "ωB97M(2)": 150.7, "CCSD(T)": 150.0}, "agreement": "The 5 values agree on its sign. They span 21 kJ/mol, or 14% of ωB97M-V's.", "its_parts_kJ_per_mol": {"ωB97M-V electronic energy": 162.9, "spin–orbit shift": 0.0, "PBE0-D3(BJ) zero-point energy": -12.7, "heating to 298 K": -2.0}, "PBE0-D3(BJ)_entropy_at_298_K_J_per_mol_K": -17, "ωB97M-V_Gibbs_energy_at_1_bar_kJ_per_mol": {"298 K": 153, "500 K": 155, "700 K": 156}, "D3(BJ)_dispersion's_part_of_PBE0's_value_kJ_per_mol": -2.4}, "saddle_in_PBE0-D3(BJ)": {"imaginary_wavenumber_cm⁻¹": 584, "breaking": [{"bond": "C–H", "length_Å": 1.726, "order": 0.27}, {"bond": "Ga–N", "length_Å": 2.076, "order": 0.48}], "forming": [{"bond": "Ga–H", "length_Å": 1.697, "order": 0.54}], "moving_hydrogen's_intrinsic_charge_e": -0.15, "centre's_intrinsic_charge_e": 0.79, "atoms_Å": "Ga 0.000 0.000 0.000; C 1.770 -0.270 0.780; H 2.316 0.671 0.857; H 1.676 -0.698 1.779; H 2.355 -0.958 0.169; C -1.602 0.948 0.615; H -1.381 2.005 0.771; H -1.954 0.530 1.559; H -2.406 0.877 -0.118; C -1.285 -1.219 -3.002; C -0.360 -1.393 -1.841; N -0.754 -1.824 -0.644; H -2.214 -0.738 -2.695; H -1.527 -2.211 -3.394; H -0.826 -0.635 -3.799; H 0.677 -1.604 -2.092; H 0.100 0.261 -1.674; H -1.766 -1.761 -0.564"}}, "rates": {"method": "Transition-state theory for this one path, with no tunnelling or recrossing. It's capped where the step or its reverse would outrun the collisions of hard spheres 5 Å across. It's the forward rate alone, in the high-pressure limit, so a small molecule at a reactor's pressure can be far slower, and a surface far faster. The rates aren't checked against measurements, and an error of 10 kJ/mol changes one 8-fold at 300 °C. The methods share their entropies, whose error can be tenfold too, and isn't in the spread.", "200 °C": {"log10_of_the_rate_per_s": {"ωB97M-V": -4.1, "PBE0-D3(BJ)": -3.5, "r²SCAN-D4": -2.1, "ωB97M(2)": -4.4, "CCSD(T)": -4.3}, "spread_across_methods_in_powers_of_ten": 2.3, "in_ωB97M-V": {"set_by": "the saddle", "ΔH_kJ_per_mol": 148, "log10_of_the_prefactor_of_exp(−ΔH/RT)_per_s": 12.2}}, "300 °C": {"log10_of_the_rate_per_s": {"ωB97M-V": -1.1, "PBE0-D3(BJ)": -0.6, "r²SCAN-D4": 0.6, "ωB97M(2)": -1.3, "CCSD(T)": -1.3}, "spread_across_methods_in_powers_of_ten": 1.9, "in_ωB97M-V": {"set_by": "the saddle", "ΔH_kJ_per_mol": 147, "log10_of_the_prefactor_of_exp(−ΔH/RT)_per_s": 12.3}}, "400 °C": {"log10_of_the_rate_per_s": {"ωB97M-V": 1.0, "PBE0-D3(BJ)": 1.4, "r²SCAN-D4": 2.4, "ωB97M(2)": 0.8, "CCSD(T)": 0.9}, "spread_across_methods_in_powers_of_ten": 1.6, "in_ωB97M-V": {"set_by": "the saddle", "ΔH_kJ_per_mol": 147, "log10_of_the_prefactor_of_exp(−ΔH/RT)_per_s": 12.4}}}, "species": [{"species": "GaMe2(NHEt)", "name": "(ethylamido)dimethylgallium", "formula": "C4H12GaN", "spin": "singlet", "starts_relaxed": {"by the learned potential": 32, "by DFT, until clearly higher": 2}, "in_PBE0-D3(BJ)": {"bonds_to_the_centre": [{"ligand": "Me", "count": 2, "distances_Å": {"Ga–C": 1.954}, "bond_order": 0.89, "relaxed_force_constant_N_per_m": 237, "ligand's_intrinsic_charge_e": -0.3}, {"ligand": "NHEt", "count": 1, "distances_Å": {"Ga–N": 1.818}, "bond_order": 1.03, "relaxed_force_constant_N_per_m": 355, "ligand's_intrinsic_charge_e": -0.31}], "angles_degrees": {"C–Ga–C": [128], "C–Ga–N": [116, 117]}, "centre's_charge_e": {"intrinsic": 0.91, "Bader": 1.41}, "dipole_moment_D": 0.15, "highest_filled_level_eV": -6.4, "orbital_gap_eV": 6.06, "zero_point_energy_kJ_per_mol": 404.5, "entropy_at_298_K_J_per_mol_K": 424, "strongest_harmonic_infrared_bands_[cm⁻¹,km/mol]": [[480, 78], [772, 62], [1169, 107], [2995, 70], [3115, 78]], "atoms_Å": "Ga 0.000 0.000 0.000; C 1.134 -0.732 1.413; H 1.945 -0.040 1.650; H 0.558 -0.881 2.328; H 1.572 -1.687 1.122; C -1.059 1.644 0.054; H -0.666 2.373 -0.658; H -1.049 2.098 1.045; H -2.096 1.444 -0.223; C -2.022 -1.603 -2.939; C -0.871 -0.633 -2.722; N -0.073 -0.935 -1.558; H -2.695 -1.596 -2.079; H -1.651 -2.623 -3.064; H -2.597 -1.343 -3.832; H -0.247 -0.610 -3.625; H -1.271 0.379 -2.611; H 0.421 -1.811 -1.636"}}, {"species": "GaHMe2", "name": "hydridodimethylgallium", "formula": "C2H7Ga", "spin": "singlet", "starts_relaxed": {"by the learned potential": 16, "by DFT, until clearly higher": 1}, "in_PBE0-D3(BJ)": {"bonds_to_the_centre": [{"ligand": "H", "count": 1, "distances_Å": {"Ga–H": 1.565}, "bond_order": 0.92, "relaxed_force_constant_N_per_m": 216, "ligand's_intrinsic_charge_e": -0.18}, {"ligand": "Me", "count": 2, "distances_Å": {"Ga–C": 1.959}, "bond_order": 0.9, "relaxed_force_constant_N_per_m": 232, "ligand's_intrinsic_charge_e": -0.31}], "angles_degrees": {"C–Ga–C": [121], "C–Ga–H": [119, 121]}, "centre's_charge_e": {"intrinsic": 0.8, "Bader": 1.27}, "dipole_moment_D": 0.6, "highest_filled_level_eV": -7.66, "orbital_gap_eV": 6.71, "zero_point_energy_kJ_per_mol": 203.4, "entropy_at_298_K_J_per_mol_K": 322, "strongest_harmonic_infrared_bands_[cm⁻¹,km/mol]": [[562, 59], [742, 66], [774, 87], [785, 68], [1936, 252]], "atoms_Å": "Ga 0.000 0.000 0.000; H -0.728 -0.701 -1.194; C -0.980 1.199 1.199; H -0.917 0.829 2.226; H -0.518 2.190 1.194; H -2.031 1.305 0.932; C 1.911 -0.339 0.271; H 2.302 0.150 1.163; H 2.475 0.019 -0.595; H 2.100 -1.412 0.346"}}, {"species": "HN=CHMe", "name": "ethanimine", "formula": "C2H5N", "smiles": "CC=N", "spin": "singlet"}], "run_times": ["search over shapes, conformers and spins, with the learned potential OrbMol-v2, 3 runs (8 to 18 atoms): 19 to 74 s each on 4 vCPUs (AMD EPYC, Intel Xeon).", "PBE0-D3(BJ) relaxations and vibrations, in the DFT code (18 atoms): 125 s on 8 vCPUs (AMD EPYC).", "single points in four functionals, with PBE0's charges and bond orders, in the DFT code, 2 runs (18 atoms): 95 to 125 s each on 8 vCPUs (AMD EPYC).", "PBE0-D3(BJ) relaxations and vibrations, in the DFT code, 2 runs (8 to 10 atoms): 68 to 80 s each on 4 vCPUs (AMD EPYC).", "single points in four functionals, with PBE0's charges and bond orders, in the DFT code, 2 runs (8 to 10 atoms): 29 to 46 s each on 4 vCPUs (AMD EPYC).", "CCSD(T) in a triple-zeta basis, and MP2 in a quadruple-zeta one, in the DFT code, 2 runs (18 atoms): 202 to 204 s each on 16 vCPUs (AMD EPYC).", "CCSD(T) in a triple-zeta basis, and MP2 in a quadruple-zeta one, in the DFT code, 2 runs (8 to 10 atoms): 14 to 27 s each on 8 vCPUs (AMD EPYC).", "search for the saddle point, with the learned potential OrbMol-v2 (18 atoms): 289 s on 4 vCPUs (Intel Xeon).", "PBE0-D3(BJ) saddle search and vibrations, in the DFT code (18 atoms): 96 s on 8 vCPUs (AMD EPYC)."]}